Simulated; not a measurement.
{"formula": "CaCuVTe3", "space_group": "P2_1/m", "property": "band gap", "method": {"name": "HSE06, without phonons or spin–orbit coupling", "program": "dft", "known_error": "In our tests on 44 magnetic insulators of 3d metals, HSE06 missed the measured gap, mostly an edge of absorption, by 0.7 eV on average, and was usually too wide."}, "notes": ["The least direct gap is taken within one spin.", "Spin–orbit coupling, which is left out, may narrow or close this gap.", "In our tests on 257 tellurides, it took 0.2 eV off the gap in the median, and up to 0.6.", "HSE06's band edges were sought on its k-mesh, at points where the ground state's bands lie at or near their edges, and where its own levels pointed to a narrower gap. So a place that symmetry doesn't fix is usually taken from those bands, and is only rough.", "HSE06 can open a false gap in a magnetic chalcogenide, pnictide or intermetallic compound of V, Cr, Fe, Co or Ni that is really a metal, or make a real gap far too wide: in one of our tests three times the measured one.", "HSE06 with spin–orbit coupling isn't set up here for magnets.", "Coordinates of k are in the reciprocal axes of the conventional cell.", "The remaining notes are on the crystal's structure and ground state.", "r²SCAN+rVV10 can give a metal moments that are too large, or that the real one lacks, and can choose the wrong order."], "values": {"band_gap_eV": 0.34, "gap_type": "indirect", "valence_top_at": "near k = (0, 0.11, 0.01)", "conduction_bottom_at": "near k = (0, 0.23, 0.5)", "least_direct_gap_eV": 0.53, "least_direct_gap_at": "near k = (0.01, 0.12, −0.01)", "band_gap_with_spin_orbit_eV": null}, "structure": {"cell": {"a": 8.059, "b": 4.083, "c": 9.47, "beta": 104.55}, "sites": [["Ca", "2e", 0.2051, 0.25, 0.2582], ["Cu", "2e", 0.0762, 0.25, 0.5825], ["V", "2e", 0.6807, 0.25, 0.1701], ["Te", "2e", 0.0967, 0.25, 0.8603], ["Te", "2e", 0.564, 0.25, 0.86], ["Te", "2e", 0.7399, 0.25, 0.4691]], "relaxed_in": "r²SCAN+rVV10", "starting_structure": "a calculated one from the Open Quantum Materials Database"}, "ground_state": {"method": "r²SCAN+rVV10", "program": "dft", "energy_above_hull_meV_per_atom": 82, "band_gap_eV": 0.0, "band_gap_with_spin_orbit_eV": 0.0, "magnetic_order": "ferromagnetic"}, "notes_on_the_results": {"notes": ["Both edges belong to the majority spin."]}, "run_times": {"this_property": ["HSE06 single point with band energies, 5 runs (12 atoms, 48 k-points, spin-polarised): from 1.9 min (bands at 14 k-points) to 2.2 min (bands at 7 k-points) on 16 vCPUs (AMD EPYC), summing to 10 min.", "PBEsol+U single point, 2 runs (12 atoms, 12 k-points, spin-polarised): 9 to 10 s each on 4 vCPUs (AMD EPYC).", "PBEsol+U search for the lowest filling of the orbitals (12 atoms, 12 k-points, spin-polarised, light settings): 10 s on 4 vCPUs (AMD EPYC).", "Together these used 2.8 vCPU-hours."]}}